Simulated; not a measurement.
{"formula": "RbHf2Br9", "space_group": "P2/c", "property": "lattice thermal conductivity", "of": {"temperature_K": 300}, "method": {"name": "the phonons' Boltzmann equation with three-phonon, four-phonon and isotope scattering, and wave-like tunnelling between branches, on forces from r²SCAN+rVV10", "program": "The DFT code, phono3py 4.13 and FourPhonon 1.3, with our own scripts for the force constants", "known_error": "In our test of r²SCAN near 300 K on 7 crystals with such strongly damped phonons, it was typically a factor of 1.4 from the measured value, and mostly too low."}, "notes": ["The crystal is taken as perfectly ordered, and any mixing of its elements on one kind of site, as in a solid solution, would usually lower the conductivity, and greatly if their masses differ widely.", "The conductivity is a mean over directions, for the perfect lattice as it is at 0 K, whether or not that survives to this temperature.", "The force constants were fitted to the forces in 70 randomly displaced supercells, with Born charges found by perturbation theory with r²SCAN.", "The strongest bonds set the cubic forces' share, which says little of a loosely held atom.", "The carriers' medians are weighted by the heat that each mode carries, and that of the free path needn't be the product of the other two. These medians follow whichever modes still carry the heat, so more scattering can raise them.", "Branches are counted from the lowest at each wavevector.", "The phonons' mesh has 225 wavevectors, and a listed mode's share of the heat is that of all its equivalent wavevectors together. The modes nearest Γ also stand for the longer waves that the mesh misses, so their shares, and those of the lowest frequencies, depend on the mesh. The four-phonon rates are sampled at random, so the lifetime and share of a mode that is scattered mostly that way can be far off.", "Tunnelling between branches is in the conductivity, and is left out of the shares of the heat and of the medians.", "An element's sites are numbered in the order in which the structure lists them.", "Wavevectors q are in the reciprocal axes of the conventional cell.", "The values leave out spin–orbit coupling.", "The remaining notes are on the crystal's structure and ground state.", "The gap of a halide in r²SCAN+rVV10 is typically 25 to 35% too narrow, by our tests."], "caution": "Some of these results are doubtful; see the notes after them.", "structure": {"cell": {"a": 9.884, "b": 6.639, "c": 12.816, "beta": 112.66}, "sites": [["Rb", "2e", 0, 0.0885, 0.25], ["Hf", "4g", 0.3222, 0.2433, 0.6315], ["Br", "2f", 0.5, 0.4535, 0.25], ["Br", "4g", 0.1034, 0.3977, 0.6552], ["Br", "4g", 0.2001, 0.0884, 0.0548], ["Br", "4g", 0.2904, 0.4007, 0.4469], ["Br", "4g", 0.4124, 0.0873, 0.8464]], "relaxed_in": "r²SCAN+rVV10", "starting_structure": "a calculated one from the Materials Project"}, "values": {"conductivity_W_per_m_K": 0.27, "conductivity_by_axis_W_per_m_K": {"a": 0.28, "b": 0.23, "c": 0.27}, "principal_conductivities_W_per_m_K": [0.23, 0.25, 0.33], "isotopically_pure_conductivity_W_per_m_K": 0.27, "conductivity_in_100_nm_grains_W_per_m_K": 0.25, "conductivity_by_axis_within_one_100_nm_grain_W_per_m_K": {"a": 0.26, "b": 0.21, "c": 0.25}, "frequency_below_which_heat_is_carried_in_100_nm_grains_cm-1": {"50%": 19, "90%": 168}, "percent_of_heat_by_the_lowest_three_branches_in_100_nm_grains": 65, "lattice_thermal_diffusivity_mm2_per_s": 0.22, "isochoric_heat_capacity_MJ_per_m3_K": 1.24, "heat_carriers": {"median_free_path_nm": 7.1, "median_speed_km_per_s": 1.1, "median_lifetime_ps": 6.0, "percent_of_heat_capacity_that_carries_half_the_heat": 0.78}, "frequency_below_which_heat_is_carried_cm-1": {"50%": 18, "90%": 159}, "percent_of_heat_by_frequency_cm-1": {"0 to 25": 70, "25 to 50": 15, "50 to 75": 3, "75 to 100": 2, "100 to 125": 0, "125 to 150": 0, "150 to 175": 2, "175 to 200": 0, "200 to 225": 2, "225 to 250": 6}, "percent_of_heat_by_branch": {"1": 20, "2": 27, "3": 22, "4": 5, "5": 3, "6": 2, "7 to 72": 21}, "modes_that_carry_the_most_heat": [{"branch": 2, "at": "q = (1/5, 0, −1/5)", "equivalent_wavevectors": 2, "frequency_cm-1": 9, "speed_km_per_s": 1.5, "lifetime_ps": 30, "percent_of_heat": 3.7}, {"branch": 3, "at": "q = (0, 1/9, 1/5)", "equivalent_wavevectors": 4, "frequency_cm-1": 17, "speed_km_per_s": 2.0, "lifetime_ps": 10.0, "percent_of_heat": 3.1}, {"branch": 2, "at": "q = (0, 1/9, 0)", "equivalent_wavevectors": 2, "frequency_cm-1": 7, "speed_km_per_s": 1.2, "lifetime_ps": 45, "percent_of_heat": 3.0}, {"branch": 3, "at": "q = (0, 1/9, 0)", "equivalent_wavevectors": 2, "frequency_cm-1": 12, "speed_km_per_s": 2.0, "lifetime_ps": 16, "percent_of_heat": 2.9}, {"branch": 3, "at": "q = (1/5, 0, 0)", "equivalent_wavevectors": 2, "frequency_cm-1": 17, "speed_km_per_s": 2.2, "lifetime_ps": 8.6, "percent_of_heat": 2.3}, {"branch": 3, "at": "q = (1/5, 0, −1/5)", "equivalent_wavevectors": 2, "frequency_cm-1": 16, "speed_km_per_s": 2.0, "lifetime_ps": 9.7, "percent_of_heat": 2.2}, {"branch": 1, "at": "q = (1/5, 1/9, −1/5)", "equivalent_wavevectors": 4, "frequency_cm-1": 11, "speed_km_per_s": 1.2, "lifetime_ps": 16, "percent_of_heat": 2.1}, {"branch": 3, "at": "q = (0, 0, 1/5)", "equivalent_wavevectors": 2, "frequency_cm-1": 13, "speed_km_per_s": 2.2, "lifetime_ps": 9.8, "percent_of_heat": 2.1}], "heat_capacity_weighted_anharmonic_linewidth_percent_of_frequency": 7.3, "that_linewidth_without_four_phonon_scattering_percent": 4.8, "cubic_forces_at_classical_thermal_displacements_percent_of_harmonic": 19, "four_phonon_percent_of_heat_carrying_phonons_scattering": 20, "tunnelling_percent_of_conductivity": 36}, "ground_state": {"method": "r²SCAN+rVV10", "program": "dft", "energy_above_hull_meV_per_atom": 3, "magnetic_order": "none"}, "notes_on_the_results": {"notes": ["The direction of the lowest principal value lies along b.", "The conductivity would be 20% higher without four-phonon scattering, and 1% higher in the relaxation-time approximation.", "Our own correction for the longest sound waves, which phono3py's mesh samples poorly, gives 10% of the conductivity.", "The grains' walls are taken to scatter every phonon. The conductivity in grains includes 0.10 W/(m K) of tunnelling, which was calculated again with the walls' scattering added to the modes' widths. The values by axis within one grain include tunnelling.", "Tunnelling isn't calculated again for the mean values without four-phonon scattering and with one isotope of each element, but is held at 0.10 W/(m K).", "By the fitted force constants, the lowest optical mode at Γ is 26 cm⁻¹, with 67% of its kinetic energy on Br (25% on Br4 and 22% on Br3) and 25% on Hf; and the lowest mode of the waves that double the cell, at q = (0, 0, 1/2), is 16 cm⁻¹, moving the atoms mostly along b, with 61% of its kinetic energy on Br (16% on Br3 and 15% on Br4) and 29% on Hf. Under 40 cm⁻¹ the fit can be off by tens of cm⁻¹, and can hide a weak instability. A mode can be low because its atoms are heavy, so these shares needn't show which atom is held most loosely.", "At 300 K its phonons are strongly damped. Heat then also shifts their frequencies, which is left out, and can change the value by a third or more.", "A separate calculation of its harmonic spectrum, by frozen waves, found no imaginary mode at its own wavevectors."]}, "run_times": {"this_property": ["Drawing of randomly displaced supercells: 1 s on 4 vCPUs (AMD EPYC).", "r²SCAN+rVV10 single point, 74 runs: from 8 s (72 atoms, 1 k-point) to 32 s (120 atoms, 2 k-points) on 16 vCPUs (AMD EPYC), summing to 23 min.", "r²SCAN DFPT permittivity and Born charges with their ground state (24 atoms, 12 k-points, further k-points of its own for the field's response): 36 s on 16 vCPUs (AMD EPYC).", "phono3py and FourPhonon, phonon Boltzmann transport with three-phonon scattering and randomly sampled four-phonon processes, after a fit of force constants to given forces (24 atoms, 225 three-phonon q-points): 6.1 min on 16 vCPUs (AMD EPYC).", "Together these used 7.8 vCPU-hours."]}}